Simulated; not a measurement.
{"material": "a (110) superlattice of rock-salt SrO and BaO, with 1 and 1 planes of cations in turn, stress-free", "wanted": "its energy against competing phases", "series": ["a (hkl) superlattice of rock-salt SrO and BaO, with 1 and 1 planes of cations in turn, stress-free: the layers' plane changes", "a (110) superlattice of rock-salt SrO and BaO, stress-free: the number of planes of each changes"], "method": "Plane-wave PAW DFT in VASP 6.6.1 (a patched build, r10), at 0 K and without spin, in a neutral periodic cell, Sr₂Ba₂O₄. It has a cutoff of 600 eV, mostly the GW potentials, a correction for Pulay stress, and 27 k-points, moved a quarter of a step off Γ. The learned potential PET-MAD searched for distortions from 34 shaken starts, and PBEsol relaxed its lowest minimum. Each functional relaxed the atoms and the lattice itself, and went on downhill wherever a vibration at Γ was unstable, alone or with a strain, whose stiffness was taken from the learned potential. So only distortions with this cell's period were tried. Each other phase has its own search and relaxations, in a cell and on a k-mesh of its own. HSE06's energies are for the r²SCAN+rVV10 structures, as PBEsol's on a fine k-mesh plus the hybrid's change from it on a coarse one.", "definitions": "A formula unit is that of the undoped host, SrO, with its share of any added or missing atoms. Energies have no zero-point or thermal part, and no surfaces. A cell's framework is the bonds of the cations on Sr's sites, up to 1.3 times each one's mean length. The cell counts as its phase while it keeps most of the ideal framework's bonds, gains few others, and keeps roughly its shape, so it may be tilted, distorted, or rebuilt around a dopant. Coordinations are Hoppe's effective ones. Other compounds of these elements, which weren't tried, may lie lower.", "known_errors": ["Against measurements, where the first method is judged by marks that were set beforehand.", "Whether (Be,Mg)O films grow as rock salt or as wurtzite, in r²SCAN+rVV10, PBEsol, the LDA and HSE06: it's right in 2, 2, 2 and 2 of 2 (mark 100%). That passes.", "No superlattice has a check against measurements.", "No energy of splitting has a check against measurements.", "In four cases, finer k-meshes moved these energies by up to 1.5 meV per formula unit (6% of that difference), and HSE06's by up to 4 meV (1% of that one).", "The learned potential slightly favours polar forms. Of the first 135 cells that were searched again from another seed, two ended lower, by 1 and 4 meV per formula unit. "], "a_formula_unit_could_split_into": {"rock-salt SrO": 0.5, "rock-salt BaO": 0.5}, "its energy over the compounds into which it could split, in meV per formula unit": {"r²SCAN+rVV10": 106.6, "PBEsol": 90.6, "LDA": 99.7, "HSE06": 96.7, "methods_agree_on_the_sign": "yes"}, "each_phase_in_r²SCAN+rVV10": {"rock-salt": {"space_group": "P4mm", "a_b_c_A": [5.352, 5.352, 5.351], "volume_per_formula_unit_A3": 38.32, "mean_bond_A_and_coordination": {"Sr": [2.674, 6.0], "Ba": [2.676, 6.0]}, "framework's_bonds": {"ideal": 24, "lost": 0, "new": 0}, "largest_shift_from_an_ideal_site_A": 0.03, "HSE06_gap_eV": 3.59}, "rock-salt SrO": {"space_group": "Fm-3m", "a_b_c_A": [5.142, 5.142, 5.142], "volume_per_formula_unit_A3": 33.99, "mean_bond_A_and_coordination": {"Sr": [2.571, 6.0]}, "framework's_bonds": {"ideal": 48, "lost": 0, "new": 0}, "largest_shift_from_an_ideal_site_A": 0.0, "HSE06_gap_eV": 4.81}, "rock-salt BaO": {"space_group": "Fm-3m", "a_b_c_A": [5.521, 5.521, 5.521], "volume_per_formula_unit_A3": 42.08, "mean_bond_A_and_coordination": {"Ba": [2.761, 6.0]}, "framework's_bonds": {"ideal": 48, "lost": 0, "new": 0}, "largest_shift_from_an_ideal_site_A": 0.0, "HSE06_gap_eV": 3.31}}, "run_times": ["a search with the learned potential PET-MAD, 3 runs (8 to 16 atoms): 40 to 47 s each on 16 vCPUs (AMD EPYC).", "PBEsol relaxation in VASP, 7 runs (8 to 16 atoms): 39 to 214 s each on 16 vCPUs (AMD EPYC, Intel Xeon).", "PBEsol forces on displaced atoms in VASP, 4 runs (8 to 16 atoms): 103 to 486 s each on 16 vCPUs (AMD EPYC, Intel Xeon).", "r²SCAN+rVV10 relaxation in VASP, 3 runs (8 to 16 atoms): 601 to 1,218 s each on 16 vCPUs (AMD EPYC, Intel Xeon).", "PBEsol permittivity and Born charges by perturbation theory in VASP, 4 runs (8 to 16 atoms): 221 to 1,070 s each on 16 vCPUs (AMD EPYC).", "r²SCAN+rVV10 forces on displaced atoms in VASP, 5 runs (8 to 16 atoms): 344 to 1,448 s each on 16 vCPUs (AMD EPYC).", "r²SCAN+rVV10 relaxation under constant forces in VASP (8 atoms): 469 s on 16 vCPUs (AMD EPYC).", "r²SCAN+rVV10 levels on a fine mesh in VASP (8 atoms): 335 s on 16 vCPUs (AMD EPYC).", "PBEsol relaxation under constant forces in VASP (8 atoms): 104 s on 16 vCPUs (AMD EPYC).", "PBEsol levels on a fine mesh in VASP, 4 runs (8 to 16 atoms): 78 to 188 s each on 16 vCPUs (AMD EPYC, Intel Xeon).", "LDA relaxation in VASP, 3 runs (8 to 16 atoms): 59 to 299 s each on 16 vCPUs (AMD EPYC).", "LDA forces on displaced atoms in VASP, 3 runs (8 to 16 atoms): 101 to 439 s each on 16 vCPUs (AMD EPYC, Intel Xeon).", "LDA permittivity and Born charges by perturbation theory in VASP (8 atoms): 143 s on 16 vCPUs (AMD EPYC).", "LDA relaxation under constant forces in VASP (8 atoms): 58 s on 16 vCPUs (AMD EPYC).", "LDA levels on a fine mesh in VASP (8 atoms): 164 s on 16 vCPUs (AMD EPYC).", "HSE06 single point in VASP, 3 runs (8 to 16 atoms): 190 to 446 s each on 32 vCPUs (AMD EPYC, Intel Xeon).", "dielectric-dependent hybrid single point in VASP (8 atoms): 187 s on 32 vCPUs (AMD EPYC)."]}